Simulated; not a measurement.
{"formula": "SrSc4Ag5", "space_group": "P4/mmm", "property": "Bader charges", "method": {"name": "r²SCAN, with Bader's analysis of the density", "program": "our DFT code", "known_error": "In our tests on over 100 crystals, our DFT code's and VASP's mean charges of an element differed by 0.01 e in the median, and by about 0.3 e at most, in perchlorates, where our DFT code's match a calculation with all the electrons."}, "notes": ["Sites are numbered by element in the order of the structure's list, and are given only where an element's atoms differ by 0.05 e or more.", "A Bader charge is not an oxidation state: in a salt it's usually smaller, and in an alloy it also counts how the atoms share the space.", "Our own script averages the atoms' charges, and gives any maximum of the density on a bond between two like atoms of a non-metal or metalloid to those atoms.", "Electrons between the atoms, as in an electride, count as an atom's unless the density has a maximum there."], "structure": {"cell": {"a": 3.488, "c": 17.637}, "sites": [["Sr", "1a", 0, 0, 0], ["Sc", "2g", 0, 0, 0.2156], ["Sc", "2g", 0, 0, 0.4052], ["Ag", "1d", 0.5, 0.5, 0.5], ["Ag", "2h", 0.5, 0.5, 0.1302], ["Ag", "2h", 0.5, 0.5, 0.3106]], "relaxed_in": "r²SCAN", "starting_structure": "a calculated one from the Alexandria database"}, "values": {"mean_charges_e": {"Sr": 1.23, "Sc": 1.54, "Ag": -1.48}, "charges_of_unlike_sites_e": {"Ag1": -1.54, "Ag2": -1.42, "Ag3": -1.51}, "mean_basin_volumes_Å3": {"Sr": 20.3, "Sc": 12.3, "Ag": 29.0}}, "ground_state": {"method": "r²SCAN", "program": "our DFT code", "energy_above_hull_meV_per_atom": 36, "magnetic_order": "none"}, "run_times": {"this_property": ["Our DFT code, r²SCAN single point with Bader charges (10 atoms, 392 k-points): 29 s on 4 vCPUs (Intel Xeon)."]}}